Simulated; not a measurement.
{"formula": "Rb3TlPa2Se6", "space_group": "C2/m", "property": "magnetic ground state among collinear orders", "method": {"name": "r²SCAN+rVV10", "program": "dft", "known_error": "On compounds of Ce, Yb and the actinides in our tests, it told rightly whether a magnet has a net moment or is an antiferromagnet in 29 of 41, and gave moments to 30 of 43 that have no magnetic order. Its competing phases and elements may have used any of our builds. Put on one zero, their energies agreed within 0.13 meV per atom in nine of ten, but about one magnetic run in fifty ended in another state."}, "notes": ["The moments are spins alone, and a site's is that within a sphere whose radius is about 0.4 of its atom's shortest bond.", "The values with spin–orbit coupling rest on a further run, with no atom moved and the spins started along c. All the others leave it out.", "Few compounds of Pa have been made, so a missing competing phase is likelier than usual.", "A partly filled 5f shell has several states in r²SCAN, and a calculation can end in one that is up to 0.1 eV per atom above the lowest, with another gap and another ranking of the magnetic orders.", "The moments on protactinium are the spins alone, without the orbital moment, which opposes the spin and is usually as large or larger. The real moments on protactinium, and their order, may be quite different, or they may vanish.", "The fillings of the 5f orbitals in these states weren't compared, so some of the difference between them may not be a coupling of the spins.", "r²SCAN puts the filled 5f levels of protactinium too high and the empty ones too low, so the real gap may be much wider than r²SCAN's.", "With spin–orbit coupling a gap in r²SCAN+rVV10 is usually too narrow, so it needn't be nearer the real one than the gap without."], "caution": "Some of these results are doubtful; see the notes after them.", "values": {"magnetic_order": "antiferromagnetic", "kind_of_order_is_decided_in_this_method": true, "net_moment_μB_per_formula_unit": 0.0, "site_moments_μB": {"Pa": [0.95, -0.95]}, "with_spin_orbit": {"sizes_of_spin_moments_μB": {"Pa": 0.86}}, "without_it_on_the_same_k_points": {"sizes_of_spin_moments_μB": {"Pa": 0.95}}, "list_of_orders": [{"order": "spins opposed in all of the Pa–Pa pairs at 4.25 Å, all at 7.94 Å and none at 8.16 Å", "energy_meV_per_magnetic_atom": -80}, {"order": "the ground state's order (spins opposed in all of the Pa–Pa pairs at 4.25 Å, none at 7.94 Å and none at 8.16 Å)", "energy_meV_per_magnetic_atom": -80}, {"order": "spins opposed in all of the Pa–Pa pairs at 4.25 Å, all at 7.94 Å and all at 8.16 Å", "energy_meV_per_magnetic_atom": -80}, {"order": "spins opposed in all of the Pa–Pa pairs at 4.25 Å, none at 7.94 Å and all at 8.16 Å", "energy_meV_per_magnetic_atom": -80}, {"order": "parallel spins", "energy_meV_per_magnetic_atom": 0}]}, "structure": {"cell": {"a": 19.959, "b": 4.343, "c": 9.466, "beta": 105.16}, "sites": [["Rb", "2a", 0, 0, 0], ["Rb", "4i", 0.3488, 0, 0.6621], ["Tl", "2c", 0, 0, 0.5], ["Pa", "4i", 0.3321, 0, 0.167], ["Se", "4i", 0.1744, 0, 0.6366], ["Se", "4i", 0.1784, 0, 0.0521], ["Se", "4i", 0.4726, 0, 0.2407]], "relaxed_in": "r²SCAN+rVV10", "starting_structure": "a calculated one from the Alexandria database"}, "ground_state": {"method": "r²SCAN+rVV10", "program": "dft", "energy_above_hull_meV_per_atom": 22}, "notes_on_the_results": {"notes": ["By their coarse meshes of k-points, the list's energies can be several meV off.", "Spins are opposed in all of the Pa–Pa pairs at 4.34 Å and in half at 4.48 Å. The spins form (110) layers 1.4 to 2.8 Å apart, two up and two down.", "This is the lowest state found from 13 collinear starts. The list's distances and energies, per Pa, are from rougher runs with fewer k-points, on the structure relaxed from parallel spins. With the two compared states relaxed and with the full k-points, this state lies 101 meV per Pa below parallel spins. The list leaves out further states, from 0.0 up. In the list, the state at 0 is a metal.", "The ground state's band edges weren't searched for again with spin–orbit coupling, so its gap with that may be too wide."]}}